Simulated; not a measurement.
{"formula": "RbSrRu2O8", "space_group": "C2/m", "property": "electric field gradients and quadrupole couplings", "method": {"name": "r²SCAN", "program": "dft", "known_error": "In our tests on 74 crystals, none a known magnet or with a U, 83 quadrupole couplings lay typically 10% from the measured ones, but small ones can be far off, and in four salts with nearly degenerate d orbitals Fe's Mössbauer splittings were mostly 1.6 to 3 times too large."}, "notes": ["The gradients are for atoms at rest. Vzz is the tensor's principal value of largest size. A coupling is the size of eQVzz/h, for the isotope's tabulated quadrupole moment Q (Stone, IAEA, INDC(NDS)-0833, 2021). A site's number counts its element's sites in the structure's order.", "The gradients are those of the magnetic state, whose order, uneven filling of the orbitals or slight distortion can give a site a gradient or an asymmetry that the structure's symmetry forbids. Where it makes a site's atoms differ, the largest is given. An NQR line leaves out the hyperfine field of that order, which would split it.", "The remaining notes are on the crystal's structure and ground state.", "Without a U, r²SCAN can turn an insulating oxide or halide with moments into a metal.", "r²SCAN can give a metal moments that are too large, or that the real one lacks, and can choose the wrong order."], "caution": "Some of these results are doubtful; see the notes after them.", "structure": {"cell": {"a": 8.408, "b": 6.072, "c": 8.827, "beta": 94.67}, "sites": [["Rb", "2a", 0, 0, 0], ["Sr", "2c", 0, 0, 0.5], ["Ru", "4i", 0.417, 0, 0.7301], ["O", "4i", 0.2963, 0, 0.5586], ["O", "4i", 0.324, 0, 0.897], ["O", "8j", -0.0303, 0.258, 0.2755]], "relaxed_in": "r²SCAN", "starting_structure": "a calculated one from the Alexandria database"}, "values": {"sites": {"Rb": {"Vzz_1e21_V_per_m2": -6.87, "asymmetry": 0.24, "Vzz_axis": "at 41° to its shortest bond (to O)", "isotope": "87Rb", "quadrupole_coupling_size_MHz": 22.2, "highest_NQR_line_MHz": 11.2}, "Sr": {"Vzz_1e21_V_per_m2": -8.0, "asymmetry": 0.03, "isotope": "87Sr", "quadrupole_coupling_size_MHz": 59.0, "highest_NQR_line_MHz": 9.83}, "Ru": {"Vzz_1e21_V_per_m2": -2.9, "asymmetry": 0.01, "isotope": "101Ru", "quadrupole_coupling_size_MHz": 32.2, "highest_NQR_line_MHz": 9.66}, "O1": {"Vzz_1e21_V_per_m2": 8.23, "asymmetry": 0.57, "isotope": "17O", "quadrupole_coupling_size_MHz": 5.1, "highest_NQR_line_MHz": 1.45}, "O2": {"Vzz_1e21_V_per_m2": 7.75, "asymmetry": 0.48, "isotope": "17O", "quadrupole_coupling_size_MHz": 4.8, "highest_NQR_line_MHz": 1.38}, "O3": {"Vzz_1e21_V_per_m2": 8.95, "asymmetry": 0.27, "isotope": "17O", "quadrupole_coupling_size_MHz": 5.54, "highest_NQR_line_MHz": 1.64}}}, "ground_state": {"method": "r²SCAN", "program": "dft", "energy_above_hull_meV_per_atom": 69, "magnetic_order": "ferromagnetic", "kind_of_order_is_decided_in_this_method": false}, "notes_on_the_results": {"notes": ["At Sr, Ru, O1, O2 and O3, a coarser mesh of k-points may change the gradient by up to a quarter, or by 0.04 × 10²¹ V/m² where it is small.", "The remaining notes are on the crystal's structure and ground state.", "The crystal's relaxation moved far from the starting structure.", "The magnetic order is undecided, since the lowest states are too close to rank with confidence.", "The ground state's Fermi level lies about 0.2 eV below a gap of about 0.5 eV, with 1 hole between them for every 12 atoms.", "The ground state leaves out spin–orbit coupling, which is strong on Ru, and can change or remove the moments, and with them the order and any gap."]}, "run_times": {"this_property": ["r²SCAN single point with electric field gradients, 2 runs (12 atoms, spin-polarised): 50 s (384 k-points) and 79 s (864 k-points) on 16 vCPUs (Intel Xeon)."]}}